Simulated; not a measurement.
{"formula": "RbCu2UBr8", "space_group": "P-1", "property": "band gap", "method": {"name": "HSE06, without phonons or spin–orbit coupling", "program": "dft", "known_error": "We have no test on such magnets, and in our tests on four magnetic dioxides of actinides HSE06 missed the measured gap by 0.3 eV on average."}, "notes": ["The least direct gap is taken within one spin.", "HSE06's band edges were sought on its k-mesh, at points where the ground state's bands lie at or near their edges, and where its own levels pointed to a narrower gap. So a place that symmetry doesn't fix is usually taken from those bands, and is only rough.", "HSE06 with spin–orbit coupling isn't set up here for magnets.", "Spin–orbit coupling, which is left out, splits a partly filled f shell, and may change this gap markedly.", "Coordinates of k are in the reciprocal axes of the conventional cell.", "The remaining notes are on the crystal's structure and ground state.", "r²SCAN binds monovalent Cu in halides too weakly against divalent Cu and the metal, by 0.3 to 0.5 eV for each Cu atom in our tests against measurement. So it makes the real CuCl, CuBr and CuI unstable, and halides with less Cu too stable.", "The ground state's moments on uranium are the spins alone, without the orbital moments that spin–orbit coupling brings. The real moments on uranium, and their order, may be quite different, or they may vanish.", "An order of f orbitals can distort a crystal far more here than it really does.", "r²SCAN+U can choose the wrong magnetic order, or give one to a crystal that really has none."], "caution": "The crystal's structure or ground state is in some doubt; see the notes after the results.", "values": {"band_gap_eV": 0.2, "gap_type": "indirect", "valence_top_at": "near k = (0.36, 0.58, 0.5)", "conduction_bottom_at": "near k = (0.16, 0.21, 0.26)", "least_direct_gap_eV": 0.23, "least_direct_gap_at": "zone-boundary point k = (0, 0.5, 0.5)", "band_gap_with_spin_orbit_eV": null, "sizes_of_the_largest_moments_within_atomic_spheres_μB": {"U": 1.94, "Cu": 0.26, "Br": 0.11}}, "structure": {"cell": {"a": 6.64, "b": 6.647, "c": 10.123, "alpha": 86.29, "beta": 82.85, "gamma": 71.33}, "sites": [["Rb", "1a", 0, 0, 0], ["Cu", "2i", 0.3403, 0.3671, 0.2767], ["U", "1b", 0, 0, 0.5], ["Br", "2i", 0.211, 0.7384, 0.6953], ["Br", "2i", 0.2649, 0.2529, 0.5004], ["Br", "2i", 0.2671, 0.749, 0.2881], ["Br", "2i", 0.3798, 0.2607, 0.0636]], "relaxed_in": "r²SCAN+U (U = 1 eV on uranium)", "starting_structure": "a calculated one from the Alexandria database"}, "ground_state": {"method": "r²SCAN+U", "program": "dft", "energy_above_hull_meV_per_atom": 78, "band_gap_eV": 0.0, "band_gap_with_spin_orbit_eV": 0.0, "magnetic_order": "ferrimagnetic", "kind_of_order_is_decided_in_this_method": false}, "notes_on_the_results": {"notes": ["Both edges belong to the majority spin.", "The remaining notes are on the crystal's structure and ground state.", "The crystal's relaxation began in space group C2/m with 12 atoms in the primitive cell, and didn't keep that symmetry.", "The magnetic order is undecided, since the lowest states are too close to rank with confidence.", "The ground state's Fermi level lies about 0.2 eV below a gap of about 0.6 eV, with 1 hole between them for every 12 atoms.", "The crystal comes out as a metal with its U, which suits insulators: a U favours moments, and an order of charges or orbitals that would open a gap can be missed."]}, "run_times": {"this_property": ["HSE06 single point with band energies, 3 runs (12 atoms, 40 k-points, spin-polarised): from 35 min to 97 min (both of those: bands at 8 k-points) on 32 vCPUs, summing to 2.8 h.", "PBEsol+U single point, 2 runs (12 atoms, 8 k-points, spin-polarised): 10 s to 1.7 min each on 4 vCPUs (AMD EPYC).", "PBEsol+U search for the lowest filling of the orbitals (12 atoms, 8 k-points, spin-polarised, light settings): 1.8 min on 4 vCPUs (AMD EPYC).", "Together these used 91 vCPU-hours."]}}